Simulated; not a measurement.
{"molecule": "SnO(OH)", "what": "The cross section and rate for the ionisation of hydroxooxotin by electrons, with its polarisability, in the gas", "formula": "HO2Sn", "ligands": {"OH": "hydroxo"}, "about": "Each species is calculated as one molecule in vacuum, in its lowest form found. Molecules are chosen to fill series, and some have never been made.", "series": ["The ions of MO(OH), in the gas", "The ions of Sn(O)X, in the gas", "The ions of SnO(OH)ₙ, in the gas"], "method": {"structure": "The lowest form found of the neutral, a doublet, from starts that the learned potential OrbMol-v2 proposed. It was relaxed in ωB97X-D3(BJ), in PySCF.", "cross_section": "The binary-encounter-Bethe (BEB) model of Kim and Rudd (Phys. Rev. A 50, 3954), a formula with no fitted constant, on the binding and kinetic energies of Hartree–Fock orbitals from PySCF 2.15.1. Those are in def2-TZVP. The level with the largest share (89%) of the orbital that ωB97X-D3(BJ)'s ion lacks is moved to ωB97M-V's vertical ionisation energy, as is any that lies above that, and the others keep Hartree–Fock's energies, which are often too deep. The rates depend strongly on those levels, so they're rougher than the peak. It's the total over all the ions that a collision gives, but leaves out excitation followed by autoionisation. Orbitals of like energies are listed together. Atoms beyond Ne have that basis uncontracted, and SBKJC core potentials, after Huo and Kim (Chem. Phys. Lett. 319, 576). Ionisation from those cores is left out.", "on_G₀W₀'s_levels": "The same sum, on ωB97X-D3(BJ)'s orbitals in that basis, with their binding energies from PySCF's G₀W₀ (density-fitted, by analytic continuation), and with no level moved. Each estimates a band of the photoelectron spectrum, without spin–orbit coupling, though beyond about 20 eV a real band often breaks up into satellites. Levels that DFT puts deeper than 40 eV only keep DFT's energies, and are marked so. A level's make-up is Löwdin's, in the free atoms' orbitals. Each spin has levels of its own, which only roughly stand for the ion's multiplets.", "dipole_and_polarisability": "ωB97M-V without its VV10 term, in PySCF, with all electrons in x2c-TZVPPall and diffuse functions. The polarisability is the electronic part alone, from the dipole in small static fields."}, "checks_against_measurements": ["On 13 measured peak cross sections of main-group molecules (etchants, CO2 and halides of Si, Ga, Ge and Sn), BEB on Hartree–Fock's levels is off by a mean of 1.54 Å² (20.6%), and it misses the limits that were set beforehand (20% in values, 50% in their differences, and 85% of those with the right sign). Its mean signed error is -9.8%, and its largest is 3.71 Å². Its differences between related molecules are 38% off, and 10 of the 11 that are clearly not zero have the right sign. On those 13, BEB on G₀W₀'s levels is off by 22.7%, and misses the limits too. On 7 more (alcohols, oxides of nitrogen and C2H2), which are too few to judge, the two are off by 12.5% and 20.6%, or 16.1% and 19.5% with a rough value for SiMe4.", "The rates, and the cross sections away from the peak, aren't checked.", "On 240 measured photoelectron bands up to 20 eV, of 50 small closed-shell molecules with no metal (matched in order), G₀W₀ is off by a mean of 0.24 eV (1.6%) and at most 1.0 eV, which passes the limit of 3% that was set beforehand. On 58 measured first bands of closed shells, many with heavy atoms, G₀W₀ is off by a mean of 0.15 eV (1.3%) and at most 0.5 eV, which passes the limit of 3% that was set beforehand. Radicals' aren't checked.", "On 16 measured polarisabilities (of hydrides, halides, three metallocenes and OsO4), ωB97M-V is off by a mean of 0.31 Å³ (3.6%), which passes the limit of 6% that was set beforehand, as do its trends. It had no case like this one, so this counts as unchecked."], "vertical_ionisation_energy_eV": {"ωB97M-V": 10.21, "PBE0-D3(BJ)": 10.1, "r²SCAN-D4": 10.04, "B2GP-PLYP-D3(BJ)": 10.27, "CCSD(T)": 10.28}, "Hartree–Fock_orbitals_[binding_eV,kinetic_eV,electrons]": [[10.3, 23.6, 1, "moved to the ionisation energy"], [10.5, 22.9, 1], [12.5, 57.9, 1], [13.2, 57.4, 2], [13.4, 53.4, 1], [13.7, 61.1, 1], [14.3, 58.4, 1], [15.8, 47.7, 1], [16.4, 51.6, 1], [16.9, 64.0, 1], [18.4, 42.0, 2], [30.9, 74.7, 1], [35.3, 74.6, 3], [559.4, 794.6, 4]], "BEB_cross_section_Å²": {"12 eV": 0.243, "15 eV": 0.896, "20 eV": 2.3, "30 eV": 4.34, "50 eV": 6.04, "70 eV": 6.49, "100 eV": 6.42, "200 eV": 5.25, "500 eV": 3.17, "1000 eV": 1.94}, "its_peak": {"eV": 80, "Å²": 6.53}, "BEB_rate_coefficient_for_Maxwellian_electrons_m³_per_s": {"kT = 2 eV": {"value": 1.4e-16, "with_the_methods'_highest_and_lowest_ionisation_energies": [1.4e-16, 1.5e-16]}, "kT = 3 eV": {"value": 1.2e-15, "with_the_methods'_highest_and_lowest_ionisation_energies": [1.2e-15, 1.2e-15]}, "kT = 5 eV": {"value": 8.2e-15, "with_the_methods'_highest_and_lowest_ionisation_energies": [8.1e-15, 8.3e-15]}, "kT = 10 eV": {"value": 4.4e-14, "with_the_methods'_highest_and_lowest_ionisation_energies": [4.3e-14, 4.4e-14]}}, "on_G₀W₀'s_levels": {"G₀W₀_levels_[binding_eV,kinetic_eV,electrons,make-up]": [[10.3, 31.2, 1, "37% O 2p, 34% Sn 5s"], [10.5, 30.3, 1, "41% Sn 5s, 32% O 2p"], [11.1, 59.9, 1, "98% O 2p"], [11.7, 59.1, 2, "95% O 2p"], [12.0, 52.1, 1, "87% O 2p"], [12.1, 63.9, 1, "96% O 2p"], [12.4, 54.5, 1, "89% O 2p"], [14.0, 62.0, 1, "95% O 2p"], [14.4, 47.5, 1, "64% O 2p"], [14.7, 49.8, 1, "68% O 2p"], [17.1, 39.9, 2, "60% O 2p, 24% Sn 5s"], [27.3, 76.8, 1, "88% O 2s"], [29.5, 81.0, 1, "89% O 2s"], [30.3, 71.6, 2, "74% O 2s"], [523.1, 793.9, 4, "100% O 1s", "DFT's"]], "BEB_cross_section_Å²": {"12 eV": 0.246, "15 eV": 1.19, "20 eV": 2.87, "30 eV": 5.1, "50 eV": 6.98, "70 eV": 7.44, "100 eV": 7.32, "200 eV": 5.95, "500 eV": 3.56, "1000 eV": 2.18}, "its_peak": {"eV": 78, "Å²": 7.46}, "BEB_rate_coefficient_for_Maxwellian_electrons_m³_per_s": {"kT = 2 eV": 1.7e-16, "kT = 3 eV": 1.5e-15, "kT = 5 eV": 1e-14, "kT = 10 eV": 5.2e-14}, "agreement": "Its first level, at 10.34 eV, is 1% above ωB97M-V's vertical ionisation energy. Its peak is 14% above that on Hartree–Fock's levels, and its rate at kT = 3 eV is 25% above theirs."}, "in_ωB97M-V": {"dipole_moment_D": 1.69, "mean_polarisability_Å³": 7.22}, "atoms_in_ωB97X-D3(BJ)_Å": "Sn 0.000 0.000 0.000; O -1.791 -0.790 -0.424; O 0.904 -1.749 0.024; H 0.345 -2.511 -0.156", "run_times": ["ωB97X-D3(BJ) relaxations of a neutral species, with its vibrations, and its single points in four functionals and with spin–orbit coupling, and its ions at that structure, its Hartree–Fock orbitals and its dipole in small fields, in PySCF (4 atoms): 279 s on 4 vCPUs (AMD EPYC).", "ωB97X-D3(BJ) single points of a neutral and its cation, with the neutral's Hartree–Fock orbitals and G0W0 levels, in PySCF (4 atoms): 20 s on 4 vCPUs (Intel Xeon)."]}